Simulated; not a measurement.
{"molecule": "VI2", "what": "How vanadium diiodide ionises, takes up an electron and breaks into ions, in the gas", "formula": "I2V", "about": "Each species is calculated as one molecule in vacuum, in its lowest form found. Molecules are chosen to fill series, and some have never been made.", "series": ["The ions of MI2, in the gas", "The ions of VX2, in the gas", "The ions of VIₙ, in the gas", "Ions by the loss of I from MI2, in the gas", "Ions by the loss of X from VX2, in the gas", "Ions by the loss of I from VIₙ, in the gas"], "method": {"program": "PySCF 2.15.1, with density fitting. Our own code converges most of its orbitals, by direct minimisation, moves the atoms, and does some of its sums in a faster order.", "structures": "Relaxed in ωB97X-D3(BJ) and def2-TZVP (def2-SVP on C and H past 12 atoms), with core potentials beyond Kr, and with diffuse s and p functions for an anion. Differences of its forces gave the harmonic vibrations. Hirshfeld's charges and spins rest on spherical, spin-restricted Hartree–Fock atoms in their ground configurations, with fractional fillings.", "search": "A neutral's shapes, conformers and spins were searched with the learned potential OrbMol-v2, and then with DFT. Each ion was relaxed in its likely spins, first in def2-SVP, from the neutral's structure, from forms that the potential proposed and, with up to 8 atoms, from stretched and bent ones. It's the lowest form that any start reached, even if its bonds changed. Other isomers weren't searched for, and may lie lower.", "energies": "Differences of single points on those structures, with all electrons and scalar relativity (X2C), in x2c-TZVPPall with diffuse s, p and d functions (on H, x2c-TZVPall with a diffuse s). Each electronic state is the lowest found in ωB97X-D3(BJ), and the other methods start from it. Open shells are unrestricted, and so is a singlet where that was found to lower it. The main method is ωB97M-V, whose VV10 term is added after convergence, and B2GP-PLYP is a double hybrid. Each species has the spin that is lowest in ωB97M-V, unless all three other functionals put another lower. PBE0, and r²SCAN more so, tend to spread a hole or an extra electron too widely, which makes such ions too stable. An anion counts only if it holds its electron, in ωB97M-V and at its own structure, since the energy of one that doesn't depends on the basis.", "CCSD(T)": "On BHandHLYP's determinant of the same state, in x2c-QZVPPall with diffuse s to f functions (on H, x2c-TZVPPall with diffuse s and p). The empty orbitals are cut to the natural ones with fillings over about 10⁻⁴, and MP2 adds the rest. The valence is correlated, with the outer core of groups 1 to 12 and the filled d shell of groups 13 and 14. It isn't extrapolated to a complete basis.", "shared_terms": "Every method's value includes the same spin–orbit shift, from two-component X2C with Boettger's screening, in a split-valence basis, with 30% exact and 70% non-collinear Slater exchange, whose spin part is scaled where a transition metal's spin would otherwise change. In tests that scaling itself lowered a state by up to 0.14 eV (2% of an ionisation energy), and which states had it isn't recorded. The shift can also miss much of a degenerate level's lowering, which matters most in small radicals of heavy metals. Adiabatic values and thresholds are for 0 K, with the same unscaled zero-point energies. Vertical ones have none. An affinity is positive where the anion lies below the neutral.", "neutrals_whose_search_was_refined_in_PBE0-D3(BJ)_in_dft": ["VI2", "VI"]}, "checks_against_measurements": ["On 24 measured vertical ionisation energies of transition metals' compounds (d⁰ and d¹⁰ halides and oxides, metallocenes and two carbonyls), ωB97M-V is off by a mean of 0.22 eV (2.3%), which passes the limit of 5% that was set beforehand, as do its trends. It had no case like this one, so this counts as unchecked.", "On 23 measured adiabatic ionisation energies of transition metals' compounds (small oxides, carbonyls, Cp compounds and three monofluorides), ωB97M-V is off by a mean of 0.22 eV (2.9%), which passes the limit of 5% that was set beforehand, as do its trends. It had no case like this one, so this counts as unchecked.", "On 36 measured adiabatic electron affinities of transition metals' compounds (mostly oxides and carbonyls, with only two halides), ωB97M-V is off by a mean of 0.20 eV (9.8%), which passes the limit of 12% that was set beforehand, as do its trends. It had no case like this one, so this counts as unchecked.", "On 14 measured vertical detachment energies (two thirds of them of metal halides' closed-shell anions), ωB97M-V is off by a mean of 0.13 eV (2.7%), but that is too few to judge. It gave no value for 1 more. Its mean signed error is -2.0%, and its largest is 0.22 eV. Its differences between related molecules are 17% off, and 5 of the 5 that are clearly not zero have the right sign. The other methods' mean errors are PBE0-D3(BJ) 11.1% on 14, r²SCAN-D4 15.0% on 14, B2GP-PLYP-D3(BJ) 5.4% on 14, CCSD(T) 1.2% on 14.", "On 16 measured thresholds of dissociative ionisation (of halomethanes, three hydrides and three carbonyls), ωB97M-V is off by a mean of 0.25 eV (2.1%), which passes the limit of 3% that was set beforehand, as do its trends. It had no case like this one, so this counts as unchecked.", "Vertical affinities and the other thresholds have no check of their own."], "check_of_the_search": "120 of these molecules, of up to 25 atoms, were drawn at random and calculated again from other starts, with twice the search. Of 63 main-group ones, 59 kept their ionisation energies and adiabatic affinity within 0.05 eV (about 0.5% of an ionisation energy), and in 1 a value changed by over 0.2 eV or only one search found the ion. Of 57 with a transition metal, 54 kept their ionisation energies and adiabatic affinity within 0.05 eV (about 0.5% of an ionisation energy), and in none a value changed by over 0.2 eV or only one search found the ion.", "check_in_a_second_code": "Psi4 1.11 repeated ωB97M-V's single points for 56 small molecules drawn at random, from its own first guess and with no search for the electronic state. Of 99 adiabatic ionisation energies and affinities, 88 agree within 0.02 eV (about 0.2% of an ionisation energy, or 1% of an affinity), and 9 differ by over 0.1 eV. In 8 of those Psi4's total energies are the higher, as they would be if it stopped in a higher state. The median difference is 0.3 meV. ", "doubts": ["ωB97X-D3(BJ)'s bonds from iodine to heavy atoms are often 1 to 2% shorter than PBE0-D3(BJ)'s, and probably too short and stiff. We estimate that this lowers every method's vertical affinity and detachment energy by about 0.05 eV for each iodine, and by up to 0.3 eV (10 to 17%) in SnI4.", "Some of these results are doubtful; see the notes after them."], "ionisation": {"vertical_ionisation_energy": {"eV": {"ωB97M-V": 9.14, "PBE0-D3(BJ)": 8.8, "r²SCAN-D4": 8.65, "B2GP-PLYP-D3(BJ)": 8.77, "CCSD(T)": 8.85}, "agreement": "They agree on its sign, and span 0.49 eV (5% of ωB97M-V's).", "of_which_eV": {"spin–orbit": -0.07}}, "adiabatic_ionisation_energy": {"eV": {"ωB97M-V": 8.77, "PBE0-D3(BJ)": 8.52, "r²SCAN-D4": 8.25, "B2GP-PLYP-D3(BJ)": 8.73, "CCSD(T)": 8.51}, "agreement": "They agree on its sign, and span 0.52 eV (6% of ωB97M-V's).", "of_which_eV": {"zero-point": 0.01, "spin–orbit": -0.08}}, "the_ion's_relaxation_from_the_neutral's_structure_in_ωB97M-V_eV": -0.37, "the_orbital_that_is_emptied_in_ωB97M-V": {"percent_on": {"V 3d": 67, "V 4s": 22, "I 5p": 10}, "rms_radius_Å": 1.4, "without_that_electron_it_is_a": "triplet"}}, "attachment": {"vertical_electron_affinity": {"eV": {"ωB97M-V": 1.93, "PBE0-D3(BJ)": 1.95, "r²SCAN-D4": 1.86, "B2GP-PLYP-D3(BJ)": 1.87, "CCSD(T)": 1.74}, "agreement": "They agree on its sign, and span 0.21 eV (11% of ωB97M-V's).", "of_which_eV": {"spin–orbit": 0.02}}, "adiabatic_electron_affinity": {"eV": {"ωB97M-V": 2.1, "PBE0-D3(BJ)": 2.1, "r²SCAN-D4": 2.01, "B2GP-PLYP-D3(BJ)": 1.99, "CCSD(T)": 1.96}, "agreement": "They agree on its sign, and span 0.14 eV (7% of ωB97M-V's).", "of_which_eV": {"zero-point": 0.01, "spin–orbit": 0.02}}, "anion's_vertical_detachment_energy": {"eV": {"ωB97M-V": 2.18, "PBE0-D3(BJ)": 2.2, "r²SCAN-D4": 2.11, "B2GP-PLYP-D3(BJ)": 2.07, "CCSD(T)": 2.05}, "agreement": "They agree on its sign, and span 0.15 eV (7% of ωB97M-V's).", "of_which_eV": {"spin–orbit": 0.01}}, "the_ion's_relaxation_from_the_neutral's_structure_in_ωB97M-V_eV": -0.17, "the_extra_electron's_orbital_in_the_relaxed_anion_in_ωB97M-V": {"percent_on": {"V 3d": 88, "I 5p": 10}, "rms_radius_Å": 1.4, "without_that_electron_it_is_a": "quartet"}}, "breaking": {"a_threshold_is": "The least energy that an electron has to bring, for two parts at rest in their lowest forms. An ion can appear later than that, since no barrier or rate of breaking is calculated, and attachment happens only at the molecule's resonances, which aren't calculated either. A negative threshold means that the step gives out energy. To break a bond into neutrals or an ion pair, an electron usually has to excite the molecule first, which can take several eV more than the energy given. Only the breaks that are listed were calculated, and another, such as one within a ligand or the loss of H2 or HX, may need less.", "breaks": [{"parts": [{"species": "VI", "name": "vanadium monoiodide", "spins": {"VI": "quintet", "VI⁺": "quartet", "VI⁻": "quartet"}, "in_ωB97M-V_eV": {"adiabatic ionisation energy": 7.3, "adiabatic electron affinity": 1.28}}, {"species": "I", "name": "iodine atom", "spins": {"I": "doublet", "I⁺": "triplet", "I⁻": "singlet"}, "in_ωB97M-V_eV": {"adiabatic ionisation energy": 10.32, "adiabatic electron affinity": 2.92}}], "thresholds": [{"bond dissociation energy at 0 K": "VI2 → VI + I", "eV": {"ωB97M-V": 3.17, "PBE0-D3(BJ)": 3.28, "r²SCAN-D4": 3.33, "B2GP-PLYP-D3(BJ)": 3.39, "CCSD(T)": 3.42}, "agreement": "They agree on its sign, and span 0.25 eV (8% of ωB97M-V's).", "of_which_eV": {"zero-point": -0.02, "spin–orbit": -0.29}}, {"dissociative ionisation": "e⁻ + VI2 → VI⁺ + I + 2 e⁻", "eV": {"ωB97M-V": 10.47, "PBE0-D3(BJ)": 10.55, "r²SCAN-D4": 10.57, "B2GP-PLYP-D3(BJ)": 10.54, "CCSD(T)": 10.57}, "agreement": "They agree on its sign, and span 0.10 eV (1% of ωB97M-V's).", "of_which_eV": {"zero-point": -0.02, "spin–orbit": -0.32}, "dissociation_energy_of_VI2⁺_into_these_in_ωB97M-V_eV": 1.69}, {"dissociative ionisation": "e⁻ + VI2 → VI + I⁺ + 2 e⁻", "eV": {"ωB97M-V": 13.49, "PBE0-D3(BJ)": 13.64, "r²SCAN-D4": 13.71, "B2GP-PLYP-D3(BJ)": 13.66, "CCSD(T)": 13.67}, "agreement": "They agree on its sign, and span 0.22 eV (2% of ωB97M-V's).", "of_which_eV": {"zero-point": -0.02, "spin–orbit": -0.5}, "dissociation_energy_of_VI2⁺_into_these_in_ωB97M-V_eV": 4.72}, {"dissociative attachment": "e⁻ + VI2 → VI⁻ + I", "eV": {"ωB97M-V": 1.89, "PBE0-D3(BJ)": 2.21, "r²SCAN-D4": 2.34, "B2GP-PLYP-D3(BJ)": 2.14, "CCSD(T)": 2.04}, "agreement": "They agree on its sign, and span 0.45 eV (24% of ωB97M-V's).", "of_which_eV": {"zero-point": -0.02, "spin–orbit": -0.29}, "dissociation_energy_of_VI2⁻_into_these_in_ωB97M-V_eV": 3.99}, {"dissociative attachment": "e⁻ + VI2 → VI + I⁻", "eV": {"ωB97M-V": 0.24, "PBE0-D3(BJ)": 0.31, "r²SCAN-D4": 0.32, "B2GP-PLYP-D3(BJ)": 0.48, "CCSD(T)": 0.48}, "agreement": "They agree on its sign, and span 0.24 eV (100% of ωB97M-V's).", "of_which_eV": {"zero-point": -0.02, "spin–orbit": 0.02}, "dissociation_energy_of_VI2⁻_into_these_in_ωB97M-V_eV": 2.35}, {"ion pair": "e⁻ + VI2 → VI⁺ + I⁻ + e⁻", "eV": {"ωB97M-V": 7.54, "PBE0-D3(BJ)": 7.58, "r²SCAN-D4": 7.57, "B2GP-PLYP-D3(BJ)": 7.63, "CCSD(T)": 7.63}, "agreement": "They agree on its sign, and span 0.09 eV (1% of ωB97M-V's).", "of_which_eV": {"zero-point": -0.02, "spin–orbit": -0.01}}]}], "notes": ["In ωB97M-V the lowest dissociative ionisation here is e⁻ + VI2 → VI⁺ + I + 2 e⁻, at 10.47 eV. It's the lowest in the other methods too.", "In ωB97M-V the lowest dissociative attachment here is e⁻ + VI2 → VI + I⁻, at 0.24 eV. It's the lowest in the other methods too."]}, "structures": [{"species": "VI2", "spin": "quartet", "⟨S²⟩_in_ωB97M-V": 3.76, "spins_relaxed": ["doublet", "quartet"], "in_ωB97X-D3(BJ)": {"parts": [{"part": "V", "count": 1, "Hirshfeld_charge_e": 0.36, "Hirshfeld_spin": 2.98}, {"part": "I", "count": 2, "distances_Å": {"V–I": 2.541}, "Hirshfeld_charge_e": -0.18, "Hirshfeld_spin": 0.01}], "angles_degrees": {"I–V–I": [180]}, "zero_point_energy_eV": 0.036, "harmonic_wavenumbers_cm⁻¹": "30 34 154 359", "atoms_Å": "V 0.000 0.000 0.000; I -2.136 0.528 1.271; I 2.136 -0.528 -1.271"}}, {"species": "VI2⁺", "spin": "triplet", "⟨S²⟩_in_ωB97M-V": 2.15, "spins_relaxed": ["singlet", "triplet", "quintet"], "electronic_energies_of_other_low_spins_over_this_one_eV": {"quintet": {"ωB97M-V": 0.28, "PBE0-D3(BJ)": 0.49, "r²SCAN-D4": 0.81, "B2GP-PLYP-D3(BJ)": 0.35}, "singlet": {"ωB97M-V": 0.54, "PBE0-D3(BJ)": 0.52, "r²SCAN-D4": 0.51, "B2GP-PLYP-D3(BJ)": 0.12, "note": "This is a mixture of spins (⟨S²⟩ is 1.00 in ωB97M-V), so the pure singlet's gap may differ much. It's probably about twice as large."}}, "starts_relaxed": {"by the learned potential": 36, "by DFT": 17}, "in_ωB97X-D3(BJ)": {"parts": [{"part": "V", "count": 1, "Hirshfeld_charge_e": 0.61, "Hirshfeld_spin": 2.32}, {"part": "I", "count": 2, "distances_Å": {"V–I": 2.407}, "Hirshfeld_charge_e": 0.19, "Hirshfeld_spin": -0.16}], "angles_degrees": {"I–V–I": [113]}, "zero_point_energy_eV": 0.045, "harmonic_wavenumbers_cm⁻¹": "58 292 378", "atoms_Å": "V 0.000 0.000 0.000; I -1.061 1.466 1.586; I 2.290 0.592 -0.447"}}, {"species": "VI2⁻", "spin": "quintet", "⟨S²⟩_in_ωB97M-V": 6.0, "spins_relaxed": ["singlet", "triplet", "quintet"], "starts_relaxed": {"by the learned potential": 36, "by DFT": 13}, "in_ωB97X-D3(BJ)": {"parts": [{"part": "V", "count": 1, "Hirshfeld_charge_e": -0.11, "Hirshfeld_spin": 3.83}, {"part": "I", "count": 2, "distances_Å": {"V–I": 2.666}, "Hirshfeld_charge_e": -0.45, "Hirshfeld_spin": 0.09}], "angles_degrees": {"I–V–I": [180]}, "zero_point_energy_eV": 0.031, "harmonic_wavenumbers_cm⁻¹": "39 56 121 279", "atoms_Å": "V 0.000 0.000 0.000; I -0.562 2.583 -0.349; I 0.562 -2.583 0.350"}}], "notes_on_the_results": {"doubts": ["CCSD(T) is unsure, since its triples move it by 0.62 eV for the vertical ionisation energy.", "The spin–orbit shift, which is only rough for a transition metal's ions, is 0.50 eV for e⁻ + VI2 → VI + I⁺ + 2 e⁻ (and over 0.3 eV for 1 more threshold).", "In the reference determinant of CCSD(T), VI2⁺ is a mixture of spins (⟨S²⟩ is 2.25, against 2.00 for a pure triplet), which makes CCSD(T) and B2GP-PLYP-D3(BJ) less sure.", "In B2GP-PLYP-D3(BJ), VI2⁻ slid away from the electronic state that it started in.", "The methods disagree on the spin of VI⁻: the sextet is lower in PBE0-D3(BJ) and r²SCAN-D4, by up to 0.22 eV. The relaxed VI⁻ is taken as the quartet in every method.", "In ωB97M-V, VI2⁺ at the neutral's structure is a mixture of spins (⟨S²⟩ is 2.20, against 2.00 for a pure triplet), and no energy is corrected for that.", "In CCSD(T), VI2⁻ at the neutral's structure slid away from the electronic state that it started in."]}, "run_times": ["ωB97X-D3(BJ) relaxations of a neutral species, with its vibrations, and its single points in four functionals and with spin–orbit coupling, and its ions at that structure, its Hartree–Fock orbitals and its dipole in small fields, in PySCF, 3 runs (1 to 3 atoms): 43 to 1,433 s each on 4 vCPUs (AMD EPYC).", "CCSD(T) in a quadruple-zeta basis, in PySCF, 6 runs (3 atoms): 197 to 444 s each on 8 vCPUs (AMD EPYC).", "search over the ions' shapes, conformers and spins, with the learned potential OrbMol-v2 (3 atoms): 30 s on 4 vCPUs (AMD EPYC).", "ωB97X-D3(BJ) relaxations of a cation, with its vibrations, and its single points in four functionals and with spin–orbit coupling, in PySCF, 3 runs (1 to 3 atoms): 61 to 1,163 s each on 4 vCPUs (AMD EPYC).", "ωB97X-D3(BJ) relaxations of an anion, with its vibrations, and its single points in four functionals and with spin–orbit coupling, in PySCF, 3 runs (1 to 3 atoms): 39 to 1,172 s each on 4 vCPUs (AMD EPYC).", "CCSD(T) in a quadruple-zeta basis, in PySCF, 6 runs (1 to 2 atoms): 11 to 354 s each on 4 vCPUs (AMD EPYC)."]}